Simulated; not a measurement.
{"material": "amorphous Ge₃₂Te₅₀Se₁₃S₅", "nominal_atomic_percent": {"Ge": 32.0, "S": 5.0, "Se": 13.0, "Te": 50.0}, "how_its_cells_were_made": "A learned potential (a NEP) cooled 6 melts of about 100 atoms (starting temperature 1200 K) at 0.7 K/ps, under 0.3 GPa, and another, PET-MAD, annealed them. VASP, in r²SCAN+rVV10 without spin, then relaxed each glass's atoms and volume at 0 K. The melts were cooled under a load, which was chosen to bring six trial glasses near their measured densities. So fast a quench leaves more disorder than a real glass has, and the composition may really crystallise or unmix.", "cells": 6, "density": {"method": "The volume that VASP's r²SCAN+rVV10 gave after the learned potential's quench.", "known_error": "It was about 4% under the measured density in 32 chalcogenide glasses and films.", "g_per_cm3": 5.02}, "thermal_conductivity": {"method": "Calculated by the harmonic theory of Allen and Feldman, in r²SCAN+rVV10 without spin, by our plane-wave PAW DFT code. That relaxed each cell's atoms again at its volume, to 0.003 eV/Å, and found its force constants by perturbation theory, at 300 eV and Γ. They were interpolated to 4×4×4 wavevectors, with the long-ranged forces of the Born charges. A mode's diffusivity sums its couplings to the others by the heat flux, and we gave that sum's delta function a Gaussian's standard deviation of 0.32 to 0.33 meV, which is four spacings of the lower half of the modes. The modes have Bose–Einstein statistics, and the structure is frozen at every temperature. Anharmonicity, the long free paths of sound waves, any electrons' heat and a film's interfaces are left out.", "known_error": "It usually reads low, and it failed its check on changes. For about 35 chalcogenide glasses and films at room temperature, it gave a median of about 0.75 of the measured value, and 0.6 to 1.15 for eight in ten. Most bulk selenides read about 0.7, as did Ge₂Sb₂Te₅, the best-measured film, while one laboratory's films and two Te-rich glasses mostly read high. It followed the changes among bulk Ge–Ga–Se glasses, but among like tellurides it did worse than assuming none. Other temperatures are unchecked, and many such glasses soften or crystallise below 600 K.", "numerical_tests": "In tests on about ten chalcogenide cells, another k-point moved the value at 300 K by up to 4%, and the recommended 500 eV by about 1% at most. Leaving out the Born charges' forces lowered it by 2 to 6%. VASP's force constants, with our own sum, gave 7% more in one cell. Twice the atoms moved GeSe₂'s by −1 ± 3%.", "cautions": ["Some of these results are doubtful; see the notes after them."], "at_300_k_w_per_m_k": 0.129, "its_standard_error_over_the_cells": 0.004, "by_cell_at_300_k_w_per_m_k": {"1": 0.143, "2": 0.122, "3": 0.118, "4": 0.138, "5": 0.125, "6": 0.125}, "thermal_diffusivity_at_300_k_mm2_per_s": 0.106, "by_temperature_w_per_m_k": {"100 K": 0.12, "150 K": 0.125, "200 K": 0.127, "250 K": 0.128, "300 K": 0.129, "400 K": 0.129, "500 K": 0.129, "600 K": 0.129}, "notes_on_the_results": {"cautions": ["In cell 5, some interpolated modes away from Γ are imaginary, and are left out."]}}, "minimum_thermal_conductivity": {"method": "Cahill and Pohl's formula, for comparison, with the speeds of sound from Voigt's averages of VASP's r²SCAN+rVV10 elastic constants. For those a learned potential proposed how the ions follow a strain.", "known_error": "It reads high. For about 35 chalcogenides, the value at 300 K was a median 1.3 times the measured one, and 1.1 to 2.1 for eight in ten. Such cells' Young's moduli average about 14% under the measured ones, so the speeds are probably a little low.", "longitudinal_and_transverse_speeds_km_per_s": [2.3, 1.24], "at_300_k_w_per_m_k": 0.26, "at_high_temperature_w_per_m_k": 0.26}, "thermodynamics": {"method": "Our harmonic sums over the same r²SCAN+rVV10 modes of our DFT code, at constant volume.", "known_error": "They weren't checked against measurements. They leave out anharmonicity, expansion, the glass transition and the configurational entropy.", "heat_capacity_j_per_g_k": {"100 K": 0.188, "150 K": 0.217, "200 K": 0.23, "250 K": 0.238, "300 K": 0.242, "400 K": 0.246, "500 K": 0.248, "600 K": 0.249}, "vibrational_entropy_at_300_k_j_per_k_and_mole_of_atoms": 44.6, "zero_point_energy_mev_per_atom": 23.3}, "vibrations": {"method": "Our sums over the same harmonic r²SCAN+rVV10 modes and Allen–Feldman diffusivities of our DFT code, with the cells pooled. A participation ratio is 1 where all atoms share a mode's energy equally.", "known_error": "They weren't checked against measurements. In four cells of various glasses, VASP's wavenumbers agreed within about 5 cm⁻¹ (root mean square). So small a cell describes the lowest band poorly, and overstates a localised mode's participation ratio.", "columns": ["per cent of the modes", "their mean diffusivity in mm²/s", "per cent of the conductivity at 300 K", "their mean participation ratio at Γ", "per cent of the infrared intensity at Γ, by the Born charges of every cell"], "by_wavenumber_per_cm": {"0 to 50": [19.4, 0.274, 52.3, 0.41, 6.0], "50 to 100": [31.4, 0.126, 38.7, 0.4, 15.0], "100 to 150": [14.1, 0.035, 4.8, 0.18, 14.4], "150 to 200": [12.7, 0.017, 2.0, 0.1, 15.6], "200 to 250": [13.7, 0.015, 1.9, 0.08, 24.1], "250 to 300": [5.5, 0.007, 0.4, 0.06, 9.5], "300 to 350": [1.3, 0.003, 0.0, 0.02, 7.7], "350 to 400": [1.6, 0.003, 0.0, 0.02, 7.4], "400 to 450": [0.1, 0.0, 0.0, 0.02, 0.3]}}, "dielectric_response": {"method": "Perturbation theory in r²SCAN+rVV10 by our DFT code, on one shifted k-point, with the ions' part from the harmonic modes at Γ. One soft mode can dominate that part in a cell, so these are medians over every cell.", "known_error": "These weren't checked against measurements, and defect levels in a quenched cell's gap can inflate them. In 99 chalcogenide cells the electronic constant was a median 6% above that of a method in VASP, and the static one 9%. In every cell, the program warned that the k-points may be too few for this response.", "electronic_dielectric_constant": 13.5, "static_dielectric_constant": 26.7, "mean_born_charges_e": {"Ge": 2.23, "S": -2.12, "Se": -1.82, "Te": -0.74}}, "run_times": ["r²SCAN+rVV10 relaxation, perturbation theory with a field and Allen–Feldman sums in our DFT code, 6 runs (100 atoms): 1,150 to 3,433 s each on 16 vCPUs (AMD EPYC)."]}